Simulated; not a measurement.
{"formula": "FePd2Au2", "space_group": "I4/mmm", "property": "band gap", "method": {"name": "HSE06, without phonons or spin–orbit coupling", "program": "dft", "known_error": "In our tests HSE06 closed several narrow gaps, of up to 0.3 eV, and an optical one of 0.75 eV. A zero can also be false where the real crystal has a lower symmetry."}, "notes": ["The remaining notes are on the crystal's structure and ground state.", "r²SCAN puts the magnetic metals Cr, Fe and Co too low in energy beside many of their compounds, so one that has been made can seem unstable, most of all where that element is among its competing phases.", "r²SCAN can give a metal moments that are too large, or that the real one lacks, and can choose the wrong order."], "caution": "The crystal's structure or ground state is in some doubt; see the notes after the results.", "values": {"band_gap_eV": 0.0}, "structure": {"cell": {"a": 2.907, "c": 18.445}, "sites": [["Fe", "2a", 0, 0, 0], ["Pd", "4e", 0, 0, 0.4142], ["Au", "4e", 0, 0, 0.1939]], "relaxed_in": "r²SCAN", "starting_structure": "a calculated one from the Alexandria database"}, "ground_state": {"method": "r²SCAN", "program": "dft", "energy_above_hull_meV_per_atom": 3, "band_gap_eV": 0.0, "band_gap_with_spin_orbit_eV": 0.0, "magnetic_order": "antiferromagnetic", "kind_of_order_is_decided_in_this_method": false}, "notes_on_the_results": {"notes": ["The remaining notes are on the crystal's structure and ground state.", "The magnetic order is undecided, since the lowest states are too close to rank with confidence."]}, "run_times": {"this_property": ["HSE06 single point with band energies (10 atoms, 98 k-points, bands at 5 k-points, spin-polarised): 27 s on 16 vCPUs (AMD EPYC).", "HSE06 single point (10 atoms, 98 k-points, spin-polarised): 3.0 min on 16 vCPUs (AMD EPYC).", "Together these used 56 vCPU-minutes."]}}